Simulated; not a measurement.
{"formula": "SrMgSn", "space_group": "P-62m", "property": "plasma frequency and Fermi velocity", "method": {"name": "r²SCAN", "program": "The DFT code and BoltzTraP2 26.3.1", "known_error": "In our tests on 28 metals, its plasma frequencies missed the measured ones by 13% in the median and were mostly too high, most of all in the magnets Fe and FeSn, at 1.7 and 2.6 times the measured."}, "caution": "Some of these results are doubtful; see the notes after them.", "values": {"plasma_frequency_eV": null, "rms_fermi_velocity_1e5_m_per_s": null, "resistivity_times_mean_free_path_1e-16_ohm_m2": null}, "structure": {"cell": {"a": 7.909, "c": 4.93}, "sites": [["Sr", "3f", 0.4276, 0, 0], ["Mg", "3g", 0.7515, 0, 0.5], ["Sn", "1a", 0, 0, 0], ["Sn", "2d", "1/3", "2/3", 0.5]], "relaxed_in": "r²SCAN", "starting_structure": "a calculated one from the Alexandria database"}, "ground_state": {"method": "r²SCAN", "program": "dft", "energy_above_hull_meV_per_atom": 27, "magnetic_order": "none"}, "notes_on_the_results": {"notes": ["BoltzTraP2 interpolated the bands from 7904 irreducible k-points. The sums over the Fermi surface are at 300 K, without spin–orbit coupling. The plasma frequency is Drude's, unscreened. All electrons are taken to have one mean free path λ, which isn't calculated. Correlations that make electrons heavier are left out. The figures below failed a check, so they are only a guide, and aren't given as values.", "The plasma frequency is 0.26 eV in the ab plane and 0.50 along c, with a root mean square of 0.36. The root-mean-square velocity is 3.17 × 10⁵ m/s. On their own k-mesh, these sums have 0.015 states per eV and atom at the Fermi level.", "The resistivity times λ is 2200 × 10⁻¹⁶ Ω m² in the ab plane and 775 along c, with a harmonic mean of 1400. A product of over 999 isn't given as a value, since it is only rough, and the k-mesh's noise can make it far too low.", "With under 0.02 states per eV and atom at the Fermi level the sums are unsure, since the k-meshes may miss or misjudge such small pockets of carriers.", "The remaining notes are on the crystal's structure and ground state.", "The crystal lies 27 meV per atom above another structure of this formula, a measured one (COD 1523525) in space group Pnma.", "The ground state's bands, in r²SCAN, touch or overlap only slightly, and that functional can close a real gap."]}, "run_times": {"this_property": ["r²SCAN single point with band energies, 2 runs (9 atoms, 112 k-points): 20 s (bands at 42 k-points) and 28 s (bands at 84 k-points) on 4 vCPUs (AMD EPYC).", "r²SCAN single point with band energies, 13 runs (9 atoms, 112 k-points): from 9 s (bands at 190 k-points) to 1.8 min (bands at 2,916 k-points) on 16 vCPUs (AMD EPYC), summing to 8.8 min.", "BoltzTraP2, band interpolation and Boltzmann transport, 6 runs (9 atoms, 4 bands): from 2 s (84 irreducible k-points) to 80 s (2,916 irreducible k-points) on 4 vCPUs (AMD EPYC), summing to 1.7 min.", "BoltzTraP2, band interpolation and Boltzmann transport (9 atoms, 4 bands, 7,904 irreducible k-points): 7.5 min on 32 vCPUs (AMD EPYC).", "Together these used 6.5 vCPU-hours."]}}